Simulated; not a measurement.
{"material": "amorphous Si₂₅Ge₂₂Te₅₃", "nominal_atomic_percent": {"Ge": 22.0, "Si": 25.0, "Te": 53.0}, "how_its_cells_were_made": "A learned potential (a NEP) cooled 6 melts of about 100 atoms (starting temperature 1200 K) at 0.7 K/ps, under 0.3 GPa, and another, PET-MAD, annealed them. VASP, in r²SCAN+rVV10 without spin, then relaxed each glass's atoms and volume at 0 K. The melts were cooled under a load, which was chosen to bring six trial glasses near their measured densities. So fast a quench leaves more disorder than a real glass has, and the composition may really crystallise or unmix.", "cells": 6, "density": {"method": "The volume that VASP's r²SCAN+rVV10 gave after the learned potential's quench.", "known_error": "It was about 4% under the measured density in 32 chalcogenide glasses and films.", "g_per_cm3": 4.72}, "thermal_conductivity": {"method": "Calculated by the harmonic theory of Allen and Feldman, in r²SCAN+rVV10 without spin, by our plane-wave PAW DFT code. That relaxed each cell's atoms again at its volume, to 0.003 eV/Å, and found its force constants by perturbation theory, at 300 eV and Γ. They were interpolated to 4×4×4 wavevectors, with the long-ranged forces of the Born charges. Those forces are left out in cells 3, 5 and 6, where the filled and empty levels at that k-point, which may be a defect's, lie within 0.5 eV, and the levels there are smeared by 0.05 eV. A mode's diffusivity sums its couplings to the others by the heat flux, and we gave that sum's delta function a Gaussian's standard deviation of 0.36 to 0.38 meV, which is four spacings of the lower half of the modes. The modes have Bose–Einstein statistics, and the structure is frozen at every temperature. Anharmonicity, the long free paths of sound waves, any electrons' heat and a film's interfaces are left out.", "known_error": "It usually reads low, and it failed its check on changes. For about 35 chalcogenide glasses and films at room temperature, it gave a median of about 0.75 of the measured value, and 0.6 to 1.15 for eight in ten. Most bulk selenides read about 0.7, as did Ge₂Sb₂Te₅, the best-measured film, while one laboratory's films and two Te-rich glasses mostly read high. It followed the changes among bulk Ge–Ga–Se glasses, but among like tellurides it did worse than assuming none. Other temperatures are unchecked, and many such glasses soften or crystallise below 600 K.", "numerical_tests": "In tests on about ten chalcogenide cells, another k-point moved the value at 300 K by up to 4%, and the recommended 500 eV by about 1% at most. Leaving out the Born charges' forces lowered it by 2 to 6%. VASP's force constants, with our own sum, gave 7% more in one cell. Twice the atoms moved GeSe₂'s by −1 ± 3%.", "at_300_k_w_per_m_k": 0.138, "its_standard_error_over_the_cells": 0.002, "by_cell_at_300_k_w_per_m_k": {"1": 0.13, "2": 0.137, "3": 0.139, "4": 0.136, "5": 0.14, "6": 0.145}, "thermal_diffusivity_at_300_k_mm2_per_s": 0.114, "by_temperature_w_per_m_k": {"100 K": 0.127, "150 K": 0.133, "200 K": 0.136, "250 K": 0.137, "300 K": 0.138, "400 K": 0.139, "500 K": 0.139, "600 K": 0.139}}, "minimum_thermal_conductivity": {"method": "Cahill and Pohl's formula, for comparison, with the speeds of sound from Voigt's averages of VASP's r²SCAN+rVV10 elastic constants. For those a learned potential proposed how the ions follow a strain.", "known_error": "It reads high. For about 35 chalcogenides, the value at 300 K was a median 1.3 times the measured one, and 1.1 to 2.1 for eight in ten. Such cells' Young's moduli average about 14% under the measured ones, so the speeds are probably a little low.", "longitudinal_and_transverse_speeds_km_per_s": [2.67, 1.49], "at_300_k_w_per_m_k": 0.31, "at_high_temperature_w_per_m_k": 0.31}, "thermodynamics": {"method": "Our harmonic sums over the same r²SCAN+rVV10 modes of our DFT code, at constant volume.", "known_error": "They weren't checked against measurements. They leave out anharmonicity, expansion, the glass transition and the configurational entropy.", "heat_capacity_j_per_g_k": {"100 K": 0.185, "150 K": 0.219, "200 K": 0.238, "250 K": 0.249, "300 K": 0.256, "400 K": 0.264, "500 K": 0.268, "600 K": 0.27}, "vibrational_entropy_at_300_k_j_per_k_and_mole_of_atoms": 40.5, "zero_point_energy_mev_per_atom": 29.7}, "vibrations": {"method": "Our sums over the same harmonic r²SCAN+rVV10 modes and Allen–Feldman diffusivities of our DFT code, with the cells pooled. A participation ratio is 1 where all atoms share a mode's energy equally.", "known_error": "They weren't checked against measurements. In four cells of various glasses, VASP's wavenumbers agreed within about 5 cm⁻¹ (root mean square). So small a cell describes the lowest band poorly, and overstates a localised mode's participation ratio.", "columns": ["per cent of the modes", "their mean diffusivity in mm²/s", "per cent of the conductivity at 300 K", "their mean participation ratio at Γ", "per cent of the infrared intensity at Γ, by the Born charges of cells 1, 2 and 4"], "by_wavenumber_per_cm": {"0 to 50": [16.5, 0.307, 47.6, 0.34, 2.6], "50 to 100": [29.2, 0.151, 41.1, 0.37, 9.0], "100 to 150": [13.8, 0.048, 6.1, 0.21, 11.8], "150 to 200": [10.5, 0.023, 2.2, 0.12, 14.0], "200 to 250": [7.8, 0.018, 1.2, 0.08, 12.9], "250 to 300": [3.3, 0.005, 0.1, 0.06, 7.5], "300 to 350": [7.1, 0.015, 0.8, 0.06, 25.6], "350 to 400": [6.9, 0.017, 0.9, 0.06, 12.4], "400 to 450": [2.1, 0.005, 0.1, 0.05, 2.2], "450 to 500": [2.6, 0.002, 0.0, 0.04, 1.9], "500 to 550": [0.3, 0.0, 0.0, 0.03, 0.2]}}, "dielectric_response": {"method": "Perturbation theory in r²SCAN+rVV10 by our DFT code, on one shifted k-point, with the ions' part from the harmonic modes at Γ. One soft mode can dominate that part in a cell, so these are medians over cells 1, 2 and 4.", "known_error": "These weren't checked against measurements, and defect levels in a quenched cell's gap can inflate them. In 99 chalcogenide cells the electronic constant was a median 6% above that of a method in VASP, and the static one 9%. In cells 1, 2 and 4, the program warned that the k-points may be too few for this response.", "electronic_dielectric_constant": 11.5, "static_dielectric_constant": 16.6, "mean_born_charges_e": {"Ge": 1.54, "Si": 1.28, "Te": -1.24}}, "run_times": ["r²SCAN+rVV10 relaxation, perturbation theory with a field and Allen–Feldman sums in our DFT code, 3 runs (100 atoms): 927 to 1,454 s each on 16 vCPUs (AMD EPYC).", "r²SCAN+rVV10 relaxation, perturbation theory and Allen–Feldman sums in our DFT code, 3 runs (100 atoms): 789 to 866 s each on 16 vCPUs (AMD EPYC)."]}